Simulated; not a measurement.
{"formula": "Ru2IrO6", "space_group": "P321", "property": "plasma frequency and Fermi velocity", "method": {"name": "r²SCAN", "program": "The DFT code and BoltzTraP2 26.3.1", "known_error": "In our tests on 28 metals, its plasma frequencies missed the measured ones by 13% in the median and were mostly too high, most of all in the magnets Fe and FeSn, at 1.7 and 2.6 times the measured."}, "notes": ["BoltzTraP2 interpolated the bands from 236 irreducible k-points. The sums over the Fermi surface are at 300 K, without spin–orbit coupling. The plasma frequency is Drude's, unscreened. All electrons are taken to have one mean free path λ, which isn't calculated. Correlations that make electrons heavier are left out.", "These are the figures of the magnetic order that is given, and can change much with that order.", "The remaining notes are on the crystal's structure and ground state.", "Without a U, r²SCAN can turn an insulating oxide or halide with moments into a metal.", "The magnetic orders were compared without spin–orbit coupling, which is strong on Ru, and can change which is lowest.", "r²SCAN can give a metal moments that are too large, or that the real one lacks, and can choose the wrong order."], "structure": {"cell": {"a": 8.675, "c": 4.314}, "sites": [["Ru", "3e", 0.3511, 0, 0], ["Ru", "3f", 0.6851, 0, 0.5], ["Ir", "1a", 0, 0, 0], ["Ir", "2d", "1/3", "2/3", 0.4932], ["O", "6g", 0.105, 0.2252, 0.2336], ["O", "6g", 0.1104, 0.5715, 0.2478], ["O", "6g", 0.2125, 0.4404, 0.7322]], "relaxed_in": "r²SCAN", "starting_structure": "a calculated one from the Alexandria database"}, "values": {"plasma_frequency_eV": 0.96, "rms_fermi_velocity_1e5_m_per_s": 1.12, "resistivity_times_mean_free_path_1e-16_ohm_m2": 65.7, "lowest_plasma_frequency_eV": 0.88, "highest_plasma_frequency_eV": 1.09, "resistivity_times_mean_free_path_along_best_axis_1e-16_ohm_m2": 50.9, "resistivity_times_mean_free_path_along_worst_axis_1e-16_ohm_m2": 76.9, "spin_polarisation_of_current_percent": -16}, "ground_state": {"method": "r²SCAN", "program": "dft", "energy_above_hull_meV_per_atom": 93, "magnetic_order": "ferrimagnetic"}, "notes_on_the_results": {"notes": ["The plasma frequency is 0.88 eV in the ab plane and 1.09 along c, with a root mean square of 0.96.", "The resistivity times λ is 76.9 × 10⁻¹⁶ Ω m² in the ab plane and 50.9 along c, with a harmonic mean of 65.7.", "The mean plasma frequency is 0.62 eV for the majority spin and 0.73 eV for the minority spin, which add in squares. In these sums the two spins have 0.14 and 0.15 states per eV and atom, with root-mean-square velocities of 1.06 and 1.17 × 10⁵ m/s. With one relaxation time, the current's spin polarisation is 16%, in favour of the minority spin.", "The remaining notes are on the crystal's structure and ground state.", "Another structure of this formula, one from our own calculations in space group P4_2/mnm, lies 93 meV per atom below the crystal.", "Spin–orbit coupling takes the ground state's density of states at the Fermi level from 0.36 to 0.46 per eV per atom."]}, "run_times": {"this_property": ["r²SCAN single point with band energies, 5 runs (27 atoms, 360 k-points, spin-polarised): from 63 s (bands at 41 k-points) to 3.1 min (bands at 320 k-points) on 16 vCPUs (AMD EPYC), summing to 10 min.", "BoltzTraP2, band interpolation and Boltzmann transport, 3 runs (27 atoms, 21 bands): from 6 s (41 irreducible k-points) to 8 s (236 irreducible k-points) on 4 vCPUs (AMD EPYC), summing to 20 s.", "Together these used 2.8 vCPU-hours."]}}